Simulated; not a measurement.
{"formula": "BaSr2MgI8", "space_group": "P2/m", "property": "relaxed structure and formation energy", "method": {"name": "r²SCAN+rVV10", "program": "our DFT code"}, "notes": ["A learned potential took the relaxation's first steps, and DFT finished it. No distortion of lower symmetry was looked for, except any that an order of spins or orbitals brings, so the crystal may be unstable against one.", "The values with spin–orbit coupling rest on a further run, with no atom moved. All the others leave it out. In our tests on six compounds, our DFT code and VASP differed by 0.01 eV per atom on average in the coupling's effect on the formation energy.", "The hull is built from a list of measured and predicted phases of these elements, in the same method. Most of those were relaxed by a learned potential and then loosely by DFT, which in a few left the potential's cell as it was.", "A label such as I1 counts that element's sites, in the structure's order.", "The formation energy is relative to bcc Ba, fcc Sr (ferromagnetic in r²SCAN+rVV10, unlike the real metal; the moments lower that metal by about 8 meV per Sr atom), hcp Mg and solid I₂.", "Our list of phases has no other structure of this formula, so none was compared.", "The gap of a halide in r²SCAN+rVV10 is typically 25 to 35% too narrow, by our tests.", "With spin–orbit coupling a gap in r²SCAN+rVV10 is usually too narrow, so it needn't be nearer the real one than the gap without."], "values": {"formation_energy_eV_per_atom": -1.727, "energy_above_hull_meV_per_atom": 76, "cohesive_energy_eV_per_atom": 3.36, "band_gap_eV": 3.6, "gap_is_direct": true, "least_direct_gap_eV": 3.6, "density_g_per_cm3": 4.22, "volume_Å3_per_atom": 44.3, "magnetic_order": "none", "formation_energy_with_spin_orbit_eV_per_atom": -1.709, "band_gap_with_spin_orbit_eV": 3.34, "least_direct_gap_with_spin_orbit_eV": 3.34, "dimensions_of_bonding": 3, "is_polar": false, "nearest_neighbours_Å": {"Mg–I": 2.92, "Sr–I": 3.26, "Ba–I": 3.38}, "neighbours": {"Ba": "6 I (2 at 3.38 and 4 at 3.43 Å) [BaI₆ octahedron, angles 74 to 106°]", "Sr": "6 I (2 at 3.26, 2 at 3.27 and 2 at 3.28 Å) [SrI₆ octahedron, angles 77 to 96°]", "Mg": "6 I (4 at 2.92 and 2 at 3.03 Å) [MgI₆ octahedron]", "I1": "2 Sr at 3.26 Å and 1 Ba at 3.38 Å", "I2": "1 Mg at 3.03 Å and 2 Sr at 3.27 Å", "I3": "1 Mg at 2.92 Å, 1 Sr at 3.28 Å and 1 Ba at 3.43 Å"}, "lowest_mixture_of_other_formulas": [{"formula": "SrI2", "space_group": "Pnma", "share_of_atoms": 0.375, "formation_energy_eV_per_atom": -1.944, "structure_is_from": "the Materials Project"}, {"formula": "Ba2SrI6", "space_group": "P-62m", "share_of_atoms": 0.375, "formation_energy_eV_per_atom": -2.047, "structure_is_from": "the Materials Project"}, {"formula": "MgI2", "space_group": "P-3m1", "share_of_atoms": 0.25, "formation_energy_eV_per_atom": -1.223, "structure_is_from": "the Materials Project"}], "energy_above_that_mixture_meV_per_atom": 76}, "structure": {"cell": {"a": 7.232, "b": 9.642, "c": 7.623, "beta": 90.58}, "sites": [["Ba", "1a", 0, 0, 0], ["Sr", "2l", 0.5, 0.2645, 0.5], ["Mg", "1b", 0, 0.5, 0], ["I", "2m", 0.2566, 0, 0.6321], ["I", "2n", 0.2313, 0.5, 0.6715], ["I", "4o", 0.2409, 0.2845, 0.1452]], "relaxed_in": "r²SCAN+rVV10", "before_relaxation": {"source": "a calculated one from the Alexandria database", "space_group": "P2/m", "cell": {"a": 7.417, "b": 9.819, "c": 7.74, "beta": 90.92}, "sites": [["Ba", "1a", 0, 0, 0], ["Sr", "2l", 0.5, 0.2648, 0.5], ["Mg", "1b", 0, 0.5, 0], ["I", "2m", 0.2696, 0, 0.6422], ["I", "2n", 0.2433, 0.5, 0.6767], ["I", "4o", 0.2287, 0.2854, 0.1526]]}}, "notes_on_the_results": {"notes": ["Through its 6 I, Ba shares edges with 2 Mg, and corners with 8 Sr. Through its 6 I, Sr shares edges with 2 Sr, and corners with 4 Ba and 4 Mg. Through its 6 I, Mg shares edges with 2 Ba, and corners with 8 Sr.", "No moments survive from a start with parallel spins.", "The band gap is direct, at Γ."], "on_the_method": {"known_error": "On compounds with a large volume per atom in our tests, it missed measured formation enthalpies by 0.06 eV per atom and volumes by 1.7% on average. Its competing phases and elements may have used any of our builds. Put on one zero, their energies agreed within 0.13 meV per atom in nine of ten, but about one magnetic run in fifty ended in another state."}}, "run_times": {"relaxation_and_ground_state": ["The learned potential PET-MAD, first guess at the structure, which DFT may not use (12 atoms): 12 s on 4 vCPUs (AMD EPYC).", "Our DFT code, r²SCAN+rVV10 single point, 2 runs (12 atoms): 20 s (12 k-points) and 37 s (24 k-points, spin-polarised) on 4 vCPUs (Intel Xeon).", "Our DFT code, r²SCAN+rVV10 relaxation, 2 runs (12 atoms): 13 s (72 k-points, 2 steps) and 14 s (24 k-points, 6 steps) on 16 vCPUs (Intel Xeon).", "Our DFT code, r²SCAN+rVV10 single point with band energies (12 atoms, 24 k-points, bands at 56 k-points): 17 s on 16 vCPUs (Intel Xeon).", "Our DFT code, r²SCAN+rVV10 single point with band energies (12 atoms, 24 k-points, bands at 11 k-points): 36 s on 4 vCPUs (Intel Xeon).", "Our DFT code, r²SCAN+rVV10+SOC single point with band energies, 2 runs (12 atoms, 12 k-points): 22 s (bands at 11 k-points) and 30 s (with a search for the band edges over many further k-points) on 16 vCPUs (Intel Xeon).", "Together these used 33 vCPU-minutes."]}}